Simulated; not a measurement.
{"formula": "BaPt2Zn3", "space_group": "P6/mmm", "property": "orbital make-up of the electronic states", "method": {"name": "r²SCAN, with Löwdin's projections of the states", "program": "our DFT code", "known_error": "In our tests on 61 crystals, our DFT code and VASP agreed within 0.05 eV on a centre and 1 point on a share nine times in ten, but another choice of orbitals often changes a share by 10 to 60% of itself, and typically moves a centre by 0.1 eV, or by 0.3 for an early metal's d and 0.7 for a metal's p."}, "notes": ["Our DFT code projects the states on free atoms' orbitals, made orthogonal by Löwdin's method, and our own script averages over energy, so counts and shares are approximate.", "A shell's centre is the mean energy of the middle 80% of its filled states, over all its element's atoms, and its marks are the means around their 10% and 90% points. Its count includes its share of the bonds, so a formally empty shell has one too.", "In our tests against measurement (in arXiv:1505.05245 and arXiv:2007.11150), r²SCAN put the d states of Zn and Cd 1.6 to 3.2 eV too high.", "Energies are from the Fermi level, and states are counted down to −12 eV, or −17 for Ba 5p and Zn 3d. A shell may have gaps between its marks, so its centre is a mean and needn't be a level. Weight in a distant band can pull a mark far out, and the centre too.", "Densities of states are of both spins, and are converged to about 5%, except beside narrow peaks and in dips. Those at the Fermi level are averaged over about 0.1 eV, so beside a steep edge they take in its tail.", "The empty d shell of Ba is projected on for the shares, and not for the counts.", "The d shell of Ba is wide enough to take in part of the neighbours' states, so its weight at the Fermi level can be too high.", "These states are calculated without spin–orbit coupling, which would split Ba 5p and Pt 5d."], "caution": "Some of these results are doubtful; see the notes after them.", "values": {"filled_shells": {"Ba 5p": {"electrons_per_atom": 6.0, "centre_eV": -13.67, "lower_mark_eV": -14.1, "upper_mark_eV": -13.0}, "Pt 5d": {"electrons_per_atom": 9.4, "centre_eV": -3.17, "lower_mark_eV": -5.1, "upper_mark_eV": -1.9}, "Zn 3d": {"electrons_per_atom": 10.0, "centre_eV": -7.5, "lower_mark_eV": -7.8, "upper_mark_eV": -7.1}}, "states_at_the_fermi_level_per_eV_per_atom": 0.33, "mean_states_per_eV_per_atom_in_ranges_from_the_fermi_level": {"−1.5 to 0 eV": 0.29, "−0.3 to 0 eV": 0.31, "0 to 0.3 eV": 0.46, "0 to 1.5 eV": 0.48}, "shares_at_the_fermi_level_percent": {"Ba 5d": 28, "Pt 5d": 15, "Zn 3d": 1, "the rest": 55}, "states_at_the_fermi_level_per_eV_per_atom_of_its_element": {"Ba 5d": 0.56, "Pt 5d": 0.15, "Zn 3d": 0.009}}, "structure": {"cell": {"a": 5.854, "c": 3.953}, "sites": [["Ba", "1a", 0, 0, 0], ["Pt", "2c", "1/3", "2/3", 0], ["Zn", "3g", 0.5, 0, 0.5]], "relaxed_in": "r²SCAN", "starting_structure": "a calculated one from the Alexandria database"}, "ground_state": {"method": "r²SCAN", "program": "our DFT code", "energy_above_hull_meV_per_atom": 66, "magnetic_order": "none"}, "notes_on_the_results": {"notes": ["Within 1.5 eV of the Fermi level the density of states, per eV and atom and averaged over about 0.1 eV, is highest (0.56) at +1.05 eV. Within 1.5 eV of the Fermi level it is lowest (0.14) at −1.00 eV.", "The rest of the states lies in shells that aren't named, such as most elements' outer s, or in no orbital, as between the atoms. At the Fermi level it is so large that the named shells are a poor description. Most metals' empty p shells aren't projected on, so their neighbours' counts and shares take in part of that weight.", "The remaining notes are on the crystal's structure and ground state.", "The crystal lies 66 meV per atom above another structure of this formula, one from our own calculations in space group Pnma."]}, "run_times": {"this_property": ["Our DFT code, r²SCAN single point with density of states, 2 runs (6 atoms, 441 k-points, 2,873-point k-mesh for the density of states): 50 s each on 4 vCPUs (Intel Xeon).", "Of these, the runs added for the analysis of the shells (methods run: r²SCAN) used 3.3 vCPU-minutes.", "Of these, the runs added for the analysis of the Fermi level (methods run: r²SCAN) used 3.3 vCPU-minutes.", "A calculation may also rest on runs that weren't added for it."]}}